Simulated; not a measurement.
{"formula": "CuS", "space_group": "P6_3/mmc", "property": "the band gap as a Kohn–Sham gap plus an explicit derivative discontinuity", "method": {"name": "the GLLB-SC potential, starting from the crystal as relaxed in r²SCAN", "program": "GPAW 26.7.0", "run_in": "GLLB-SC", "in_general": "Kuisma and colleagues' potential (2010) models exact exchange, and jumps when an electron is added. It runs self-consistently on the ground state's structure, in any antiferromagnetic order, without spin–orbit coupling. Against measured gaps (Tran and Blaha's list, 2017), at measured cells, ours err by 0.35 eV without bias for 29 common s–p semiconductors. They average 0.8 eV too high for 19 wide-gap insulators, and 0.9 too low for four copper(I) compounds. GPAW gives the levels and the discontinuity, and our own scripts find the band edges. Any check in JDFTx uses pseudopotentials from an atomic solver of our own, since it can't read GPAW's files."}, "values": {"band_gap_in_GLLB-SC_in_eV": 0, "excess_of_the_least_direct_gap_over_the_band_gap_in_GLLB-SC_in_eV": null}, "structure": {"cell": {"a": 3.771, "c": 16.34}, "sites": [["Cu", "2c", "1/3", "2/3", 0.25], ["Cu", "4f", "1/3", "2/3", 0.6071], ["S", "2d", "1/3", "2/3", 0.75], ["S", "4e", 0, 0, 0.0643]], "relaxed_in": "r²SCAN", "starting_structure": "a measured one from the Crystallography Open Database"}, "notes_on_the_results": {"notes": ["Band gap in GLLB-SC, by GPAW, on the structure that r²SCAN gave: none, so it is a metal. It was run without spin, as the ground state has no moments, so a gap that needs moments, as a Mott insulator's does, would be missed.", "With no gap between the Kohn–Sham levels, there is no derivative discontinuity to add.", "Band gap in r²SCAN itself, by our DFT code in the ground state: none, so it is a metal."]}, "run_times": {"this_calculation": ["GPAW, GLLB-SC ground state and band-edge search (12 atoms, 128 k-points): 2.7 min on 16 vCPUs (AMD EPYC)."]}}